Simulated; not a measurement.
{"formula": "La3BS6", "space_group": "Cmc2_1", "property": "spin–orbit splittings at the band edges", "method": {"name": "r²SCAN with spin–orbit coupling", "program": "dft", "known_error": "In our tests on 11 semiconductors with no atom heavier than tellurium, r²SCAN's split-off energies were typically 5% under the measured ones (in Carrier and Wei, arXiv:cond-mat/0403409), while its gaps are usually too narrow, and its spin splittings have had only one test against measurement (Sakano et al., arXiv:1205.3005)."}, "notes": ["The bands, and so the gap, were made self-consistent with spin–orbit coupling, with no atom moved.", "Coordinates of k are in the reciprocal axes of the conventional cell.", "The remaining notes are on the crystal's structure and ground state.", "The gap in r²SCAN is typically 20 to 30% too narrow, by our tests."], "structure": {"cell": {"a": 11.072, "b": 13.703, "c": 6.537}, "sites": [["La", "4a", 0, 0.108, 0], ["La", "8b", 0.1845, 0.3962, 0.0666], ["B", "4a", 0, 0.3071, 0.622], ["S", "4a", 0, 0.2939, 0.3214], ["S", "4a", 0, 0.4431, 0.7262], ["S", "8b", 0.1431, 0.2472, 0.744], ["S", "8b", 0.1597, 0.0192, 0.2869]], "relaxed_in": "r²SCAN", "starting_structure": "a calculated one from the Alexandria database"}, "values": {"r²SCAN_gap_without_the_coupling_eV": 2.2, "r²SCAN_gap_with_the_coupling_eV": 2.19, "valence_top_at": "near k = (0.08, 1, 0)", "conduction_bottom_at": "near k = (0, 1, 0.23)", "valence_spin_splitting_meV": 5, "valence_spin_splitting_coefficient_α_eV_Å": 0.05, "conduction_spin_splitting_meV": 0}, "ground_state": {"method": "r²SCAN", "program": "dft", "energy_above_hull_meV_per_atom": 78, "magnetic_order": "none"}, "notes_on_the_results": {"notes": ["Without the coupling, neither edge is a threefold level that lies clear of the other bands, so no split-off energy is given.", "Spins at the valence edge: the band's two branches lie 4.7 meV apart. The edge lies 0.047 Å⁻¹ from the zone-boundary point k = (0, 1, 0), where time reversal makes them meet, and under 1 meV higher than the band there. Near that point they part by 2αk, with a linear coefficient α of 0.05 eV Å along [1 0 0], under 0.05 along [0 1 0], and next to nothing at right angles to both. The spins mix Rashba's pattern with Dresselhaus's. Their component along any one axis makes up at most 87% of their squared length, with each direction of k weighted by its splitting squared. Rashba's pattern makes up 84% of the spins' squared length, with the same weights.", "Spins at the conduction edge: the band's two branches lie within 1 meV of each other. The edge is a valley away from the k-points at which time reversal makes them meet, so it has no linear coefficient."]}, "run_times": {"this_property": ["r²SCAN+SOC single point with band energies (20 atoms, 24 k-points, with a search for the band edges over many further k-points): 2.2 min on 16 vCPUs (AMD EPYC)."]}}